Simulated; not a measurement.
{"formula": "BiMn(BO3)2", "space_group": "P-1", "property": "electronic permittivity and Born charges", "method": {"name": "HSE06 perturbation theory, with the ions held, on the structure from r²SCAN+U (U = 1.7 eV on Mn), in its magnetic order", "program": "dft", "known_error": "In our tests of HSE06 on 15 magnetic insulators, beside four in which it gave no value or didn't finish, the electronic permittivity was typically 6% from the measured one, and no crystal's mean error was much over 10%, except in two compounds of Eu, whose values were 20 and 51% too high."}, "notes": ["The indices and the reflectance, at normal incidence, hold well below the gap and above the vibrations, and the polarisability is by Clausius and Mossotti's relation. A single permittivity is a mean over directions, and the single index and the reflectance follow from the mean electronic permittivity. The principal indices are listed lowest first, and the birefringence is their spread.", "Tensors have x along a and y in the plane of a and b, and a Born tensor is that of the atom at its site's listed position, with a row for each direction of the field. An element's sites are numbered in the structure's order.", "The structure's stability wasn't tested in HSE06.", "The values leave out spin–orbit coupling.", "The remaining notes are on the crystal's structure and ground state.", "In our tests on oxides, the gap in r²SCAN with a U missed measured ones by 0.5 eV on average, and was about as often too wide as too narrow.", "r²SCAN+U can choose the wrong magnetic order, or give one to a crystal that really has none.", "With a U, an order of the d orbitals can distort a crystal far more than it really does."], "caution": "Some of these results are doubtful; see the notes after them.", "values": {"electronic_permittivity": 4.42, "refractive_index": 2.1, "principal_refractive_indices": [1.97, 2.128, 2.201], "birefringence": 0.231, "reflectance_below_the_gap": 0.126, "electronic_polarisability_Å3_per_formula_unit": 13.8, "electronic_permittivity_tensor": [[4.67, -0.22, -0.03], [-0.22, 4.42, -0.36], [-0.03, -0.36, 4.16]], "born_charges_e": [{"site": "Bi", "mean": 4.89, "tensor": [[4.76, -0.23, 0.09], [-0.15, 4.67, -0.41], [0.13, -0.1, 5.24]]}, {"site": "Mn", "mean": 3.63, "tensor": [[3.76, 0.05, -0.04], [-0.66, 3.27, -0.26], [0.07, -0.46, 3.85]]}, {"site": "B", "mean": 2.33, "tensor": [[3.27, -0.2, 0.03], [0.15, 3.1, -0.09], [0.18, -0.35, 0.6]]}, {"site": "O1", "mean": -2.16, "tensor": [[-2.23, -0.42, 0.83], [-0.42, -2.5, -0.61], [0.72, -0.39, -1.76]]}, {"site": "O2", "mean": -2.23, "tensor": [[-2.83, 0.13, -0.05], [0.17, -2.08, 1.06], [-0.23, 0.95, -1.77]]}, {"site": "O3", "mean": -2.19, "tensor": [[-2.47, 0.58, -0.84], [0.51, -2.49, -0.02], [-0.78, 0.07, -1.62]]}]}, "structure": {"cell": {"a": 4.756, "b": 4.885, "c": 5.881, "alpha": 90.99, "beta": 111.99, "gamma": 117.88}, "sites": [["Bi", "1a", 0, 0, 0], ["Mn", "1g", 0, 0.5, 0.5], ["B", "2i", 0.4861, 0.2521, 0.7189], ["O", "2i", 0.2179, 0.4881, 0.2813], ["O", "2i", 0.22, 0.2963, 0.7231], ["O", "2i", 0.4629, 0.9671, 0.7385]], "relaxed_in": "r²SCAN+U (U = 1.7 eV on Mn)", "starting_structure": "a calculated one from the Alexandria database"}, "ground_state": {"method": "r²SCAN+U", "program": "dft", "energy_above_hull_meV_per_atom": 23, "magnetic_order": "antiferromagnetic"}, "notes_on_the_results": {"notes": ["Where the gap without exact exchange is narrow or closed, as it is here, HSE06's electronic permittivity can be far off. In our test on PbS, as HSE06 relaxed it, it was 24% too low.", "The remaining notes are on the crystal's structure and ground state.", "The crystal's relaxation began in space group R-3 with 10 atoms in the primitive cell, and didn't keep that symmetry."]}, "run_times": {"this_property": ["HSE06 single point (20 atoms, 45 k-points, spin-polarised): 7.8 min on 16 vCPUs (Intel Xeon).", "HSE06 DFPT permittivity and Born charges with their ground state (20 atoms, 45 k-points, further k-points of its own for the field's response, spin-polarised): 9.2 min on 32 vCPUs (Intel Xeon).", "Together these used 7.0 vCPU-hours."]}}